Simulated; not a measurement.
{"formula": "Y6Sn2AsTe3", "space_group": "C2/m", "property": "electric field gradients and quadrupole couplings", "method": {"name": "r²SCAN+rVV10", "program": "dft", "known_error": "In our tests on 74 crystals, 83 quadrupole couplings of various elements lay typically 10% from the measured ones, and within 25% four times in five, though small ones can be far off."}, "notes": ["The gradients are for atoms at rest. Vzz is the tensor's principal value of largest size. A coupling is the size of eQVzz/h, for the isotope's tabulated quadrupole moment Q (Stone, IAEA, INDC(NDS)-0833, 2021). A site's number counts its element's sites in the structure's order.", "Spin–orbit coupling is left out, which can move the gradients at and beside Sn and Te. In our tests it moved some heavy elements' by next to nothing, and Bi's in Bi₂Se₃ by over half."], "caution": "Some of these results are doubtful; see the notes after them.", "structure": {"cell": {"a": 18.928, "b": 4.316, "c": 8.697, "beta": 103.64}, "sites": [["Y", "4i", 0.1584, 0, 0.0875], ["Y", "4i", 0.169, 0, 0.5748], ["Y", "4i", 0.4966, 0, 0.7691], ["Sn", "4i", 0.334, 0, 0.669], ["As", "2a", 0, 0, 0], ["Te", "2c", 0, 0, 0.5], ["Te", "4i", 0.3332, 0, 0.1659]], "relaxed_in": "r²SCAN+rVV10", "starting_structure": "a guess, made by putting other elements into a known structure and scaling its cell"}, "values": {"sites": {"Y1": {"Vzz_1e21_V_per_m2": 2.81, "asymmetry": 0.19}, "Y2": {"Vzz_1e21_V_per_m2": 0.52, "asymmetry": 0.17}, "Y3": {"Vzz_1e21_V_per_m2": -2.79, "asymmetry": 0.18}, "Sn": {"Vzz_1e21_V_per_m2": 1.07, "asymmetry": 0.08}, "As": {"Vzz_1e21_V_per_m2": -2.02, "asymmetry": 0.32, "Vzz_axis": "at 24° to its shortest bond (to Y)", "isotope": "75As", "quadrupole_coupling_size_MHz": 15.2, "highest_NQR_line_MHz": 7.71}, "Te1": {"Vzz_1e21_V_per_m2": -3.82, "asymmetry": 0.76}, "Te2": {"Vzz_1e21_V_per_m2": -2.4, "asymmetry": 0.56}}}, "ground_state": {"method": "r²SCAN+rVV10", "program": "dft", "energy_above_hull_meV_per_atom": 11, "magnetic_order": "none"}, "notes_on_the_results": {"notes": ["By Löwdin's projections, As's p orbital along the axis of Vzz holds 1.36 electrons, and the two across it 1.37 each on average. These counts move charge from anions to cations, so they compare only between sites with like neighbours, and to about 0.03 electron. In our tests an imbalance of under 0.2 electron followed the gradient poorly.", "At Y1, Y2, Y3, Sn, Te1 and Te2, a coarser mesh of k-points may change the gradient by up to a quarter, or by 0.04 × 10²¹ V/m² where it is small."]}, "run_times": {"this_property": ["r²SCAN+rVV10 single point with electric field gradients, 2 runs (12 atoms): 20 s (288 k-points) and 29 s (600 k-points) on 16 vCPUs (AMD EPYC).", "r²SCAN+rVV10 single point (12 atoms, 288 k-points): 30 s on 16 vCPUs (AMD EPYC).", "Together these used 21 vCPU-minutes."]}}